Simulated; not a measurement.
{"material": "amorphous SiO₂/largely crystalline HfO₂ with an oxide layer of 50% P and 50% W", "family": "dipole layers between amorphous silica and largely crystalline hafnia", "design": {"dopant": "W", "codopant": "P", "share": 50}, "added_cations_1e14_per_cm2": {"P": 3.63, "W": 3.63}, "method": "Learned potentials made this structure. NEP89 quenched the two films, and PET-MAD relaxed them, and then, with every mass set to 25 u, melted the middle of the stack at 5000 K, held it at 3200 K for 4.5 ps, cooled it to 1400 K in 9 ps and then to 100 K, and relaxed it. r²SCAN at 500 eV (PAW, Γ point, dipole correction) then relaxed it for up to 12 steps, towards 0.12 eV/Å. Atoms tagged 0 stayed where the potentials put them, and those tagged 2 moved as one body. The undoped stacks' and crystalline oxides' values were calculated beforehand in the DFT code, with the same PAW files. A threshold shift is the vacuum step of a blank, which is the same stack with a layer of HfO₂, less this stack's. In trials with P alone, no chain of bonds joined the silica to the hafnia in 3 of 16 cells. The shift of such a cell is that of two separate faces with the oxide between them, and not of a bonded gate stack.", "check_against_measurements": "This method missed its check: for six elements, differences between mean shifts were 0.32 V off, where 0.25 was allowed and predicting no change gives 0.44. That supports a large change's direction, and not its size. The other quantities are unchecked. No measured shift was compared for P. No measured shift was compared for W.", "limits": "There is no silicon channel, gate metal or fixed charge, and the layer was put at the interface by hand. The potentials have no explicit long-range electrostatics. PET-MAD's energies favour large dipoles more than r²SCAN's do, so it probably exaggerates differences between layers. The slab's free faces can set its gap. The melt's height is fixed by an assumed volume for each oxide, which the added thickness mostly repeats.", "note": "This is one small glass. Its step scatters from glass to glass by 0.6 to 1.2 V, depending on the layer, so only the mean of many is a prediction. A state's shares are as the DFT code divides it among the atoms, and another division would give other shares.", "zero_of_the_shifts": "The blank only adds HfO₂ to HfO₂, which should shift nothing, yet its vacuum step lies 0.26 ± 0.05 V from that of the stack with no layer, for an unknown cause. So the zero of these shifts is unsure by about that much, and those from the blank were mostly more negative than the measured ones.", "threshold_shift_of_all_cells_V": {"mean": -0.335, "standard_error": 0.097, "cells": 124, "mean_from_the_stack_with_no_layer": -0.058}, "r2SCAN": {"vacuum_step_hafnia_less_silica_eV": -0.996, "slab_gap_eV": 2.834, "highest_filled_state_shares": {"Si": 0.0, "O": 0.95, "Hf": 0.05, "W": 0.0, "P": 0.0}, "lowest_empty_state_shares": {"Si": 0.0, "O": 0.39, "Hf": 0.03, "W": 0.57, "P": 0.01}, "threshold_shift_V": -1.309, "largest_force_left_eV_per_angstrom": 0.091, "dopants": {"P": {"effective_coordination_number": 3.92, "oxygen_bond_angstrom": 1.533, "share_of_its_oxygens_on_Si": 0.2, "share_of_its_oxygens_on_Hf": 0.53}, "W": {"effective_coordination_number": 4.56, "oxygen_bond_angstrom": 1.84, "share_of_its_oxygens_on_Si": 0.17, "share_of_its_oxygens_on_Hf": 0.39}}, "Si_O_Si_bridges": 45, "oxygens_on_one_Si": 6, "O_O_bonds": 0}, "structure_from_the_learned_potentials": {"cell_angstrom": [10.5, 10.5, 31.0], "elements": "Si O Si Si Si O O Si O O Si O O O O O Si O Si O O O O Si O Si Si O O O O Si O O O Si Si Si O O O Si Si Si Si O Si O O O O O O Si O O Si O O O O O O O O O Si O O Si O O Hf Hf O O O O Hf O Hf O O O O O O O Hf O O O O Hf Hf O O O Hf Hf O O Hf Hf O O O Hf O O O O O O O Hf Hf O Hf O O O O O O O O Hf O Hf O Hf Hf O O Hf O Hf O Hf O Hf Hf O W O P W O O O P O O P O O O O O W O O O O O O O W O O P O O", "tags": "000101000001100001110101011000110100001110110110101011000011010011101011212221211122111211212222122122212211221122212211112211121211211221221111111111111111111111111111111111", "positions_angstrom": [[4.517, 4.554, 6.407], [3.075, 4.313, 7.1], [4.161, 9.939, 6.424], [6.166, 7.113, 11.076], [8.043, 7.101, 6.49], [4.14, 0.834, 10.492], [4.951, 3.144, 5.751], [3.866, 0.668, 8.905], [1.1, 3.578, 8.767], [8.564, 9.489, 8.856], [5.426, 1.963, 6.768], [7.883, 0.386, 11.063], [6.846, 1.154, 13.482], [9.339, 2.092, 8.495], [1.422, 2.11, 6.66], [8.844, 5.83, 5.893], [1.598, 0.598, 7.241], [4.7, 7.339, 11.681], [8.184, 0.866, 12.593], [6.816, 8.502, 10.555], [9.036, 8.365, 6.552], [4.986, 5.486, 14.696], [6.899, 2.22, 7.333], [8.132, 6.166, 13.392], [2.257, 0.732, 8.719], [3.195, 6.998, 12.054], [8.16, 9.407, 10.4], [7.51, 6.721, 7.988], [4.508, 1.939, 8.122], [8.569, 0.456, 6.599], [1.893, 0.434, 11.803], [9.619, 8.784, 12.858], [5.689, 4.797, 7.514], [5.896, 6.062, 9.874], [2.621, 10.382, 6.205], [6.006, 6.187, 8.286], [9.541, 4.578, 6.609], [8.461, 1.982, 7.114], [2.371, 8.314, 11.659], [2.534, 5.631, 11.463], [9.386, 8.727, 11.241], [9.264, 9.726, 7.388], [2.23, 4.214, 12.217], [1.995, 9.541, 12.645], [1.624, 3.633, 7.214], [2.707, 2.998, 11.262], [3.139, 1.474, 11.604], [5.227, 0.574, 5.953], [0.618, 9.113, 13.321], [0.638, 4.596, 6.35], [0.722, 3.93, 12.685], [5.017, 7.252, 7.566], [9.322, 7.43, 16.505], [3.534, 0.737, 14.376], [9.304, 4.631, 8.242], [4.519, 5.859, 5.416], [5.155, 7.275, 5.939], [0.322, 10.137, 7.433], [7.084, 6.478, 12.212], [2.168, 9.834, 19.271], [6.736, 7.377, 5.555], [7.412, 6.076, 14.832], [4.384, 8.617, 5.518], [4.37, 9.854, 8.064], [9.215, 7.361, 13.475], [9.652, 3.689, 10.656], [9.686, 3.625, 12.268], [8.979, 3.137, 6.092], [3.829, 1.622, 13.06], [10.008, 3.449, 9.128], [9.169, 2.144, 12.663], [8.806, 4.752, 12.99], [3.691, 2.878, 24.064], [5.54, 6.339, 21.449], [8.934, 1.467, 23.578], [3.693, 1.506, 25.538], [1.943, 3.996, 23.761], [3.376, 0.146, 21.464], [0.192, 2.881, 24.059], [0.217, 7.551, 21.797], [5.274, 1.318, 21.45], [7.508, 5.447, 21.346], [5.439, 1.467, 23.578], [3.688, 6.766, 25.509], [8.521, 9.895, 17.724], [5.061, 3.822, 16.65], [6.998, 2.772, 18.464], [1.946, 9.253, 23.75], [2.504, 6.186, 17.787], [6.872, 7.9, 17.699], [7.191, 4.326, 25.582], [7.104, 2.35, 21.847], [3.688, 4.324, 25.584], [0.194, 8.136, 24.03], [5.439, 5.474, 25.148], [8.94, 3.993, 23.767], [5.53, 4.733, 20.055], [3.697, 9.562, 25.568], [8.944, 0.211, 25.156], [7.469, 4.54, 19.447], [5.439, 3.994, 23.772], [0.193, 4.326, 25.576], [7.194, 8.132, 24.034], [1.681, 1.255, 21.462], [0.19, 6.766, 25.502], [5.437, 6.721, 23.556], [1.893, 2.432, 19.87], [2.038, 6.59, 21.374], [5.448, 9.25, 23.753], [1.943, 6.726, 23.552], [8.248, 0.878, 19.752], [8.699, 6.857, 19.383], [7.188, 1.508, 25.539], [0.195, 9.564, 25.568], [0.193, 1.507, 25.529], [9.086, 1.872, 21.398], [3.695, 8.133, 24.031], [7.188, 6.766, 25.51], [4.976, 2.227, 17.784], [3.806, 7.917, 21.862], [3.657, 2.646, 21.99], [4.721, 6.632, 17.438], [8.935, 6.722, 23.552], [7.198, 9.563, 25.573], [3.072, 4.376, 18.458], [5.654, 10.166, 20.538], [1.483, 4.882, 20.554], [1.943, 5.474, 25.14], [8.318, 1.076, 15.917], [7.188, 2.88, 24.065], [3.751, 5.41, 21.718], [3.486, 3.908, 20.357], [8.941, 5.474, 25.142], [0.669, 5.452, 17.972], [7.168, 7.952, 21.924], [5.446, 0.212, 25.157], [1.947, 1.47, 23.576], [0.619, 3.737, 18.902], [8.943, 9.251, 23.75], [1.946, 0.212, 25.154], [7.333, 5.195, 17.504], [8.781, 6.988, 21.455], [3.959, 9.153, 20.222], [2.711, 7.224, 19.589], [8.162, 1.285, 18.018], [1.303, 2.667, 17.089], [3.48, 5.534, 14.535], [6.469, 4.833, 15.933], [9.572, 2.303, 17.923], [1.051, 0.101, 17.178], [7.254, 3.478, 15.275], [1.957, 1.367, 16.801], [4.644, 9.056, 18.179], [5.507, 7.455, 19.739], [5.414, 7.754, 18.187], [3.114, 9.768, 13.818], [6.807, 9.316, 15.166], [8.796, 10.077, 13.368], [3.127, 6.8, 13.688], [0.039, 8.736, 18.614], [8.787, 8.106, 17.95], [9.239, 3.647, 19.999], [6.305, 0.817, 17.217], [2.23, 1.257, 15.257], [2.668, 5.589, 15.782], [10.441, 0.391, 21.226], [4.832, 0.899, 15.292], [2.014, 8.253, 17.194], [6.738, 0.5, 15.258], [4.705, 2.268, 19.721], [3.078, 4.311, 13.635], [1.388, 9.286, 18.091], [3.283, 1.171, 17.502], [0.257, 2.772, 22.038]]}, "structure_after_r2SCAN": {"cell_angstrom": [10.5, 10.5, 31.0], "elements": "Si O Si Si Si O O Si O O Si O O O O O Si O Si O O O O Si O Si Si O O O O Si O O O Si Si Si O O O Si Si Si Si O Si O O O O O O Si O O Si O O O O O O O O O Si O O Si O O Hf Hf O O O O Hf O Hf O O O O O O O Hf O O O O Hf Hf O O O Hf Hf O O Hf Hf O O O Hf O O O O O O O Hf Hf O Hf O O O O O O O O Hf O Hf O Hf Hf O O Hf O Hf O Hf O Hf Hf O W O P W O O O P O O P O O O O O W O O O O O O O W O O P O O", "tags": "000101000001100001110101011000110100001110110110101011000011010011101011212221211122111211212222122122212211221122212211112211121211211221221111111111111111111111111111111111", "positions_angstrom": [[4.517, 4.554, 6.407], [3.075, 4.313, 7.1], [4.161, 9.939, 6.424], [6.199, 6.983, 11.124], [8.043, 7.101, 6.49], [4.215, 0.657, 10.474], [4.951, 3.144, 5.751], [3.866, 0.668, 8.905], [1.1, 3.578, 8.767], [8.564, 9.489, 8.856], [5.426, 1.963, 6.768], [7.878, 0.262, 11.109], [6.916, 0.939, 13.592], [9.339, 2.092, 8.495], [1.422, 2.11, 6.66], [8.844, 5.83, 5.893], [1.598, 0.598, 7.241], [4.73, 7.21, 11.735], [8.219, 0.755, 12.627], [6.874, 8.362, 10.604], [9.036, 8.365, 6.552], [5.224, 4.85, 14.651], [6.899, 2.22, 7.333], [8.121, 6.018, 13.452], [2.257, 0.732, 8.719], [3.328, 6.569, 12.157], [8.189, 9.309, 10.413], [7.51, 6.721, 7.988], [4.508, 1.939, 8.122], [8.569, 0.456, 6.599], [2.021, -0.094, 11.723], [9.632, 8.646, 12.865], [5.689, 4.797, 7.514], [5.909, 6.0, 9.868], [2.621, 10.382, 6.205], [6.006, 6.187, 8.286], [9.541, 4.578, 6.609], [8.461, 1.982, 7.114], [2.272, 7.717, 11.784], [2.821, 5.166, 11.513], [9.424, 8.624, 11.239], [9.264, 9.726, 7.388], [2.316, 3.823, 12.285], [2.033, 9.061, 12.641], [1.624, 3.633, 7.214], [2.626, 2.543, 11.362], [3.174, 1.055, 11.652], [5.227, 0.574, 5.953], [0.639, 8.837, 13.364], [0.638, 4.596, 6.35], [0.772, 3.76, 12.706], [5.017, 7.252, 7.566], [9.579, 6.8, 16.643], [3.635, 0.161, 14.382], [9.304, 4.631, 8.242], [4.519, 5.859, 5.416], [5.155, 7.275, 5.939], [0.322, 10.137, 7.433], [7.061, 6.274, 12.26], [2.449, 9.074, 19.36], [6.736, 7.377, 5.555], [7.48, 5.825, 14.92], [4.384, 8.617, 5.518], [4.37, 9.854, 8.064], [9.106, 7.289, 13.514], [9.683, 3.654, 10.664], [9.729, 3.53, 12.276], [8.979, 3.137, 6.092], [3.853, 1.132, 13.112], [10.008, 3.449, 9.128], [9.157, 2.063, 12.629], [8.894, 4.677, 12.998], [3.905, 2.09, 24.209], [5.774, 5.609, 21.591], [9.149, 0.679, 23.724], [3.908, 0.718, 25.683], [2.158, 3.208, 23.907], [3.597, -0.604, 21.577], [0.407, 2.094, 24.204], [0.469, 6.771, 21.938], [5.494, 0.554, 21.588], [7.781, 4.764, 21.432], [5.654, 0.68, 23.723], [3.903, 5.978, 25.654], [8.733, 9.323, 17.708], [5.496, 3.159, 16.485], [7.105, 2.185, 18.614], [2.16, 8.465, 23.895], [2.851, 5.388, 17.92], [7.11, 7.285, 17.787], [7.406, 3.539, 25.728], [7.321, 1.572, 22.001], [3.902, 3.536, 25.729], [0.409, 7.348, 24.175], [5.654, 4.686, 25.293], [9.154, 3.205, 23.912], [5.778, 4.02, 20.224], [3.912, 8.774, 25.713], [9.159, -0.576, 25.301], [7.69, 3.886, 19.54], [5.654, 3.206, 23.917], [0.408, 3.538, 25.722], [7.409, 7.345, 24.179], [1.886, 0.503, 21.6], [0.405, 5.978, 25.647], [5.651, 5.933, 23.701], [2.094, 1.691, 19.995], [2.295, 5.826, 21.512], [5.663, 8.463, 23.898], [2.158, 5.938, 23.697], [8.467, 0.272, 19.76], [8.941, 6.349, 19.517], [7.403, 0.72, 25.685], [0.41, 8.776, 25.713], [0.408, 0.719, 25.674], [9.284, 1.121, 21.509], [3.91, 7.346, 24.177], [7.403, 5.978, 25.656], [5.049, 1.895, 17.958], [4.037, 7.154, 21.981], [3.846, 1.886, 22.134], [5.037, 5.919, 17.531], [9.15, 5.934, 23.698], [7.412, 8.775, 25.718], [3.679, 3.495, 18.484], [5.913, 9.399, 20.701], [1.793, 4.127, 20.605], [2.157, 4.686, 25.286], [8.441, 0.6, 15.974], [7.403, 2.092, 24.21], [3.984, 4.651, 21.887], [3.708, 3.147, 20.541], [9.156, 4.686, 25.288], [1.067, 4.577, 18.094], [7.359, 7.211, 22.082], [5.661, -0.576, 25.302], [2.162, 0.682, 23.722], [0.749, 2.916, 19.044], [9.158, 8.463, 23.896], [2.161, -0.576, 25.299], [7.593, 4.604, 17.609], [9.004, 6.317, 21.584], [4.218, 8.418, 20.35], [3.013, 6.415, 19.711], [8.257, 0.709, 18.03], [1.45, 1.843, 17.306], [3.725, 4.971, 14.581], [6.802, 4.363, 15.964], [9.612, 1.818, 17.924], [1.419, -0.708, 17.205], [7.811, 3.22, 15.236], [2.215, 0.637, 16.9], [4.864, 8.326, 18.307], [5.788, 6.718, 19.844], [5.681, 7.057, 18.307], [3.195, 9.228, 13.768], [7.018, 8.872, 15.058], [8.933, 10.007, 13.366], [3.364, 6.273, 13.781], [0.268, 8.129, 18.71], [9.017, 7.544, 18.045], [9.437, 2.938, 20.142], [6.42, 0.363, 17.225], [2.38, 0.649, 15.344], [2.988, 4.994, 15.882], [10.647, -0.352, 21.318], [4.95, 0.205, 15.25], [2.24, 7.407, 17.359], [6.858, 0.041, 15.278], [4.936, 1.52, 19.9], [3.17, 3.798, 13.694], [1.664, 8.524, 18.188], [3.584, 0.547, 17.532], [0.463, 2.011, 22.162]]}, "run_times": ["melt and quench of 2 cells with the learned potential PET-MAD, 64 runs (174 atoms): 2,220 to 6,675 s each on 4 vCPUs (AMD EPYC, Intel Xeon).", "r²SCAN relaxation, 128 runs (174 atoms): 137 to 687 s each on 16 vCPUs (AMD EPYC, Intel Xeon).", "HSE06 single point, 4 runs (174 atoms): 412 to 804 s each on 16 vCPUs (AMD EPYC, Intel Xeon)."]}